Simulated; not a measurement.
{"material": "amorphous Ho₂O₃ on monolayer MoS₂", "family": "amorphous insulators on monolayer channels", "design": {"channel": "MoS2", "host": "Ho", "guest": null, "share": 0.3, "nitrogen": 0}, "what": "one periodic stack of partly crystallised Ho₂O₃ and monolayer MoS₂, with two interfaces", "formula": "Ho42Mo12H8O67S24", "method": "A stack is periodic, with one perfect trigonal prismatic sheet of 12 formula units between the two faces of a film of the insulator. The film was melted and quenched alone by the learned potential PET-MAD, with every mass set to 25 u, and four hydrogens on each face, which extra anions balance (two H₂O in an oxide). Restraints kept it within 21 Å, the anions apart, and each hydrogen on an anion near its face. That potential, with D3's dispersion, laid the sheet on the film and set the stack's height. Then r²SCAN+rVV10 relaxed its atoms for up to about eight steps at Γ, and r²SCAN at one other k-point lined up the sheet and the film's middle by the potentials at their atoms. The insulator's edges are medians over 6 cells of the glass alone, which PET-MAD quenched and r²SCAN relaxed. They are from PBE0 with 1/ε∞ of exact exchange, in one snapshot of PET-MAD's zero-point and 300 K vibrations. The sheet is cut from the 2H crystal, as r²SCAN+rVV10 relaxes that. Its edges are the free sheet's in HSE06, each moved as spin–orbit coupling moves r²SCAN's. The code is our DFT code, but for the crystal, the spin–orbit shifts and the glass's ε∞, which are VASP's.", "check_against_measurements": {"summary": "This method failed its check, against 20 barriers for holes by photoemission on MoS₂ and WS₂ of one or more layers. A change of insulator was 1.31 eV off (root mean square), where 0.5 was allowed and predicting no change gives 1.28. The values were 1.0 eV off, and the worst, one each of TiO₂ and ZnO, 2.5 eV. Three changes of channel on silica were 0.95 eV off, against 0.57. Six conduction edges by internal photoemission were from 0.4 eV too low to 1.4 eV too high. These figures are from before hydrogen was tethered to the anions in the melt. The channel's gap, which the barrier for electrons subtracts, is unchecked, as are the density, the permittivity and the bonds.", "properties": {}}, "known_limit": "Where our DFT code holds a lanthanide's 4f shell in the core, it uses pslibrary's PAW files with an added f projector. That projector was set by agreement with VASP, so a repeat in VASP isn't wholly independent.", "caveats": ["The barriers rest on the dipoles of the film's faces, which the potential and the assumed amount of hydrogen set, and the standard errors leave that out. The potential feels no long-range field, and nothing keeps a film unpolarised. So a stack's barriers are for the film's middle, between faces whose own can differ by 2 eV. An insulator that is grown on a sheet may meet it quite differently, and its screening of the sheet's gap isn't included.", "A stack has a gap if r²SCAN gives it over 0.3 eV at its one k-point. The others are averaged in, and the mean is unsound if they are the majority.", "The learned potential treated Ho as Y. DFT has Ho with its 4f shell in the core, so the edges leave out any 4f levels.", "By our own rule, a cell is partly crystallised if its cations' strongest Bragg peak is over half a perfect crystal's. Glassy ones have 0.15 to 0.4 of it, and some lie between.", "The hybrid's gaps of these glasses can miss those of real films by about 2 eV either way. Silica's is 9.9 eV against a measured 8.9 (Afanas'ev and Stesmans, 2000).", "The quick quench leaves defects in some films, such as molecules of water, or silicon with under four anions."], "this_stack": {"electron_barrier_ev": 2.534, "hole_barrier_ev": 0.621, "r2scan_gap_at_one_k_point_ev": 1.389}, "mean_of_all_stacks": {"electron_barrier_ev": 3.129, "hole_barrier_ev": 0.026, "percent_with_a_gap": 100.0}, "partly_crystallised": true, "strongest_bragg_peak_of_the_cations": 0.739, "closest_pair_across_without_hydrogen": {"atoms": "S–O", "angstrom": 2.9}, "hydrogens_on_no_anion": 0, "oxygens_with_two_or_more_hydrogens": 0, "quench_ps": 14.7, "structure_from_learned_potential": {"lattice_angstrom": [[11.0, 0.0, 0.0], [-5.5, 9.526, 0.0], [0.0, 0.0, 25.029]], "sites_fractional": [["Mo", 0.1495, 0.6575, 0.0533], ["S", 0.8144, 0.3236, 0.992], ["S", 0.8171, 0.3249, 0.1159], ["Mo", 0.3169, 0.991, 0.0541], ["S", 0.981, 0.6581, 0.9916], ["S", 0.9829, 0.6587, 0.1156], ["Mo", 0.1498, 0.1584, 0.0528], ["S", 0.8186, 0.826, 0.9903], ["S", 0.8157, 0.8248, 0.1147], ["Mo", 0.3157, 0.4897, 0.0523], ["S", 0.9838, 0.1587, 0.9902], ["S", 0.9834, 0.1579, 0.1149], ["Mo", 0.484, 0.8247, 0.0523], ["S", 0.1494, 0.4911, 0.991], ["S", 0.1505, 0.4913, 0.1149], ["Mo", 0.4828, 0.3259, 0.0536], ["S", 0.1509, 0.9904, 0.9918], ["S", 0.1491, 0.992, 0.1154], ["Mo", 0.651, 0.658, 0.0518], ["S", 0.316, 0.3234, 0.9908], ["S", 0.3154, 0.3249, 0.1149], ["Mo", 0.8169, 0.9915, 0.0524], ["S", 0.4828, 0.657, 0.9898], ["S", 0.4832, 0.6561, 0.1131], ["Mo", 0.6506, 0.1578, 0.0541], ["S", 0.3159, 0.8242, 0.9916], ["S", 0.3174, 0.8237, 0.1155], ["Mo", 0.815, 0.4904, 0.0537], ["S", 0.4851, 0.16, 0.9934], ["S", 0.4834, 0.159, 0.116], ["Mo", 0.9824, 0.825, 0.0534], ["S", 0.6497, 0.4898, 0.9906], ["S", 0.6494, 0.4928, 0.1153], ["Mo", 0.9828, 0.3242, 0.053], ["S", 0.6503, 0.9927, 0.9905], ["S", 0.6505, 0.9905, 0.1151], ["O", 0.5631, 0.8072, 0.2265], ["Ho", 0.8769, 0.5136, 0.8575], ["Ho", 0.936, 0.4613, 0.7053], ["Ho", 0.1906, 0.9494, 0.5098], ["Ho", 0.3163, 0.1804, 0.3828], ["O", 0.0512, 0.9532, 0.7062], ["O", 0.0752, 0.6951, 0.7096], ["Ho", 0.9415, 0.0766, 0.7159], ["O", 0.6349, 0.5972, 0.4589], ["O", 0.3372, 0.993, 0.6656], ["O", 0.4241, 0.0991, 0.5472], ["Ho", 0.8575, 0.6468, 0.4796], ["O", 0.2942, 0.6029, 0.7137], ["Ho", 0.2549, 0.4637, 0.6449], ["O", 0.2696, 0.4714, 0.5561], ["O", 0.5104, 0.2788, 0.6747], ["O", 0.8558, 0.6038, 0.3956], ["Ho", 0.2356, 0.6425, 0.5219], ["Ho", 0.5402, 0.3373, 0.7739], ["O", 0.7102, 0.7439, 0.3518], ["O", 0.4291, 0.7297, 0.362], ["O", 0.979, 0.4641, 0.789], ["O", 0.4323, 0.3585, 0.5633], ["Ho", 0.2091, 0.6122, 0.7986], ["O", 0.8101, 0.1969, 0.712], ["Ho", 0.9475, 0.5852, 0.5904], ["O", 0.2504, 0.8489, 0.8031], ["O", 0.533, 0.5357, 0.7769], ["Ho", 0.2768, 0.5031, 0.3919], ["O", 0.0753, 0.2637, 0.6622], ["O", 0.6549, 0.0633, 0.602], ["O", 0.9918, 0.5459, 0.5097], ["O", 0.6959, 0.3337, 0.8292], ["O", 0.9281, 0.3439, 0.8862], ["O", 0.6831, 0.726, 0.8818], ["O", 0.1164, 0.6468, 0.8815], ["O", 0.5328, 0.6113, 0.6366], ["O", 0.0653, 0.0151, 0.8661], ["Ho", 0.6197, 0.849, 0.6196], ["O", 0.1403, 0.5924, 0.4099], ["Ho", 0.1949, 0.2719, 0.5157], ["O", 0.4463, 0.7384, 0.8125], ["O", 0.8617, 0.3064, 0.3941], ["Ho", 0.4838, 0.9548, 0.8285], ["O", 0.5516, 0.9507, 0.4367], ["O", 0.9602, 0.2081, 0.5348], ["O", 0.8566, 0.9836, 0.6224], ["O", 0.8572, 0.9588, 0.4331], ["Ho", 0.1347, 0.8645, 0.8722], ["O", 0.089, 0.3867, 0.3258], ["O", 0.292, 0.173, 0.4687], ["O", 0.5594, 0.3045, 0.4133], ["Ho", 0.6291, 0.5062, 0.3711], ["Ho", 0.9655, 0.5143, 0.3526], ["O", 0.4324, 0.3429, 0.8628], ["O", 0.1459, 0.0879, 0.5696], ["O", 0.3682, 0.0057, 0.8884], ["Ho", 0.9211, 0.3378, 0.476], ["O", 0.9352, 0.7265, 0.8252], ["O", 0.0943, 0.7575, 0.3279], ["Ho", 0.4806, 0.572, 0.8579], ["O", 0.8516, 0.685, 0.6436], ["Ho", 0.5283, 0.9821, 0.5228], ["Ho", 0.5306, 0.7087, 0.7378], ["O", 0.088, 0.0715, 0.3516], ["Ho", 0.3498, 0.1643, 0.6133], ["Ho", 0.2573, 0.0004, 0.7441], ["O", 0.9391, 0.8277, 0.5331], ["Ho", 0.6269, 0.1449, 0.3917], ["O", 0.7446, 0.4338, 0.3109], ["O", 0.3942, 0.6181, 0.4686], ["O", 0.2411, 0.4565, 0.844], ["O", 0.3963, 0.4039, 0.3612], ["O", 0.7547, 0.493, 0.7245], ["O", 0.812, 0.3784, 0.6288], ["Ho", 0.6505, 0.4832, 0.6396], ["O", 0.7211, 0.5072, 0.5486], ["Ho", 0.2975, 0.8252, 0.3984], ["O", 0.6888, 0.2091, 0.4883], ["Ho", 0.8908, 0.7231, 0.7381], ["Ho", 0.6066, 0.8401, 0.306], ["Ho", 0.5077, 0.5831, 0.5357], ["O", 0.6487, 0.8348, 0.5267], ["O", 0.1072, 0.537, 0.6242], ["Ho", 0.5819, 0.1079, 0.6836], ["O", 0.776, 0.8503, 0.7514], ["Ho", 0.8808, 0.2178, 0.6145], ["O", 0.2955, 0.2017, 0.7684], ["Ho", 0.8728, 0.9778, 0.5197], ["Ho", 0.5488, 0.301, 0.5011], ["O", 0.0814, 0.849, 0.4369], ["Ho", 0.1889, 0.2338, 0.8338], ["Ho", 0.0063, 0.8951, 0.6211], ["O", 0.7354, 0.0489, 0.3388], ["O", 0.3977, 0.038, 0.3648], ["O", 0.1396, 0.8014, 0.5879], ["O", 0.7021, 0.018, 0.8417], ["Ho", 0.9527, 0.1596, 0.3722], ["Ho", 0.8287, 0.9083, 0.8419], ["O", 0.1055, 0.3088, 0.44], ["O", 0.4022, 0.7703, 0.582], ["O", 0.5214, 0.8791, 0.6899], ["Ho", 0.9586, 0.849, 0.3719], ["Ho", 0.2683, 0.767, 0.6552], ["O", 0.5007, 0.0988, 0.7647], ["O", 0.9814, 0.1553, 0.7951], ["O", 0.3093, 0.8476, 0.4866], ["Ho", 0.8253, 0.2261, 0.8101], ["Ho", 0.611, 0.7898, 0.4294], ["H", 0.125, 0.3825, 0.2912], ["H", 0.1366, 0.798, 0.2941], ["H", 0.7118, 0.3889, 0.2769], ["H", 0.5211, 0.7738, 0.1924], ["H", 0.0285, 0.3809, 0.8836], ["H", 0.1385, 0.6056, 0.9112], ["H", 0.467, 0.3027, 0.8885], ["H", 0.4095, 0.063, 0.9196]]}, "structure_after_r2scan": {"lattice_angstrom": [[11.0, 0.0, 0.0], [-5.5, 9.526, 0.0], [0.0, 0.0, 25.029]], "sites_fractional": [["Mo", 0.114, 0.6456, 0.0508], ["S", 0.7792, 0.3116, 0.9884], ["S", 0.7812, 0.3131, 0.1132], ["Mo", 0.2808, 0.9792, 0.0514], ["S", 0.9467, 0.6454, 0.9878], ["S", 0.9467, 0.6459, 0.1127], ["Mo", 0.1139, 0.1459, 0.0501], ["S", 0.7822, 0.8144, 0.9873], ["S", 0.7809, 0.8133, 0.1129], ["Mo", 0.2811, 0.4794, 0.0502], ["S", 0.9474, 0.1463, 0.9874], ["S", 0.9473, 0.1458, 0.1126], ["Mo", 0.4481, 0.8133, 0.0502], ["S", 0.1145, 0.479, 0.9885], ["S", 0.1143, 0.4788, 0.1129], ["Mo", 0.4475, 0.3143, 0.0509], ["S", 0.1152, 0.9784, 0.9882], ["S", 0.1131, 0.9794, 0.113], ["Mo", 0.616, 0.6479, 0.0496], ["S", 0.2807, 0.3126, 0.9878], ["S", 0.2798, 0.3128, 0.1128], ["Mo", 0.7808, 0.9792, 0.0502], ["S", 0.4481, 0.6464, 0.987], ["S", 0.4485, 0.6464, 0.112], ["Mo", 0.6144, 0.1461, 0.0511], ["S", 0.2798, 0.8126, 0.9889], ["S", 0.2813, 0.812, 0.1132], ["Mo", 0.7798, 0.4787, 0.0505], ["S", 0.4482, 0.148, 0.9898], ["S", 0.4477, 0.1472, 0.1136], ["Mo", 0.9467, 0.813, 0.0504], ["S", 0.614, 0.4797, 0.9876], ["S", 0.6147, 0.4815, 0.1128], ["Mo", 0.9469, 0.3125, 0.0502], ["S", 0.6142, 0.9802, 0.9877], ["S", 0.6144, 0.9788, 0.113], ["O", 0.6066, 0.818, 0.2284], ["Ho", 0.8838, 0.5104, 0.8505], ["Ho", 0.9186, 0.4399, 0.7091], ["Ho", 0.2105, 0.9652, 0.5114], ["Ho", 0.3233, 0.1785, 0.3896], ["O", 0.0601, 0.9522, 0.7045], ["O", 0.0571, 0.6662, 0.6945], ["Ho", 0.9484, 0.0762, 0.7145], ["O", 0.6397, 0.5986, 0.4647], ["O", 0.3465, 0.9933, 0.6662], ["O", 0.4346, 0.1046, 0.5505], ["Ho", 0.8542, 0.6426, 0.4892], ["O", 0.2982, 0.601, 0.7117], ["Ho", 0.2616, 0.4658, 0.6421], ["O", 0.2856, 0.4736, 0.5533], ["O", 0.5271, 0.278, 0.6764], ["O", 0.8795, 0.633, 0.4053], ["Ho", 0.2409, 0.6463, 0.5223], ["Ho", 0.5475, 0.3332, 0.7694], ["O", 0.7164, 0.7528, 0.3584], ["O", 0.4441, 0.7404, 0.3643], ["O", 0.989, 0.4569, 0.7897], ["O", 0.456, 0.3726, 0.5754], ["Ho", 0.2178, 0.6003, 0.7953], ["O", 0.809, 0.1888, 0.7164], ["Ho", 0.9658, 0.5911, 0.598], ["O", 0.2522, 0.8343, 0.7948], ["O", 0.5385, 0.5295, 0.7743], ["Ho", 0.2912, 0.5159, 0.3954], ["O", 0.0756, 0.2739, 0.6645], ["O", 0.6617, 0.0624, 0.6046], ["O", 0.996, 0.5527, 0.5138], ["O", 0.7034, 0.3283, 0.8241], ["O", 0.9245, 0.3397, 0.8873], ["O", 0.691, 0.721, 0.8786], ["O", 0.1191, 0.6408, 0.8786], ["O", 0.5376, 0.6173, 0.6424], ["O", 0.0776, 0.0069, 0.8599], ["Ho", 0.6316, 0.8523, 0.6205], ["O", 0.1595, 0.6107, 0.4182], ["Ho", 0.1992, 0.2759, 0.5163], ["O", 0.4513, 0.7265, 0.8092], ["O", 0.8751, 0.3214, 0.3993], ["Ho", 0.4896, 0.9412, 0.8217], ["O", 0.5619, 0.9572, 0.4404], ["O", 0.9685, 0.2099, 0.5359], ["O", 0.8675, 0.9894, 0.6239], ["O", 0.8757, 0.9711, 0.4347], ["Ho", 0.142, 0.8533, 0.8637], ["O", 0.1031, 0.4061, 0.3322], ["O", 0.3212, 0.1993, 0.4757], ["O", 0.5814, 0.3175, 0.4193], ["Ho", 0.6406, 0.5157, 0.3785], ["Ho", 0.9817, 0.5353, 0.3624], ["O", 0.4373, 0.3368, 0.8612], ["O", 0.1585, 0.0979, 0.5723], ["O", 0.3745, 0.9841, 0.8839], ["Ho", 0.929, 0.3456, 0.4811], ["O", 0.9431, 0.7221, 0.8186], ["O", 0.1085, 0.7682, 0.3334], ["Ho", 0.4885, 0.5656, 0.8529], ["O", 0.8498, 0.6922, 0.64], ["Ho", 0.5357, 0.9844, 0.5258], ["Ho", 0.5352, 0.6995, 0.7328], ["O", 0.1004, 0.0905, 0.3535], ["Ho", 0.3609, 0.1686, 0.6158], ["Ho", 0.2669, 0.003, 0.7426], ["O", 0.9618, 0.8437, 0.5277], ["Ho", 0.6427, 0.155, 0.3975], ["O", 0.7684, 0.4651, 0.3189], ["O", 0.4089, 0.6328, 0.47], ["O", 0.2482, 0.4494, 0.8426], ["O", 0.4081, 0.4096, 0.3704], ["O", 0.7583, 0.4929, 0.7239], ["O", 0.8359, 0.3786, 0.6286], ["Ho", 0.6487, 0.486, 0.6371], ["O", 0.7303, 0.5039, 0.5537], ["Ho", 0.3163, 0.8454, 0.4024], ["O", 0.6989, 0.2132, 0.4929], ["Ho", 0.8975, 0.7215, 0.7314], ["Ho", 0.6242, 0.8512, 0.3107], ["Ho", 0.5134, 0.5918, 0.5364], ["O", 0.6624, 0.8376, 0.5291], ["O", 0.1468, 0.5594, 0.611], ["Ho", 0.5863, 0.1014, 0.684], ["O", 0.783, 0.8464, 0.7484], ["Ho", 0.8863, 0.2131, 0.614], ["O", 0.3033, 0.2034, 0.7653], ["Ho", 0.8817, 0.9832, 0.5193], ["Ho", 0.5591, 0.3063, 0.5053], ["O", 0.1601, 0.9288, 0.4277], ["Ho", 0.1966, 0.2282, 0.831], ["Ho", 0.0167, 0.9001, 0.6191], ["O", 0.7489, 0.058, 0.3445], ["O", 0.4242, 0.057, 0.3676], ["O", 0.1502, 0.8129, 0.5889], ["O", 0.706, 0.0056, 0.8388], ["Ho", 0.9684, 0.1773, 0.3755], ["Ho", 0.8377, 0.9003, 0.8358], ["O", 0.1148, 0.3207, 0.4434], ["O", 0.4192, 0.7773, 0.5816], ["O", 0.5268, 0.8766, 0.6909], ["Ho", 0.9803, 0.8719, 0.3787], ["Ho", 0.2803, 0.7687, 0.6529], ["O", 0.5002, 0.0933, 0.7643], ["O", 0.9864, 0.1477, 0.7952], ["O", 0.3201, 0.8555, 0.4907], ["Ho", 0.8301, 0.2159, 0.8112], ["Ho", 0.6187, 0.7959, 0.4319], ["H", 0.1393, 0.4027, 0.2975], ["H", 0.1507, 0.8072, 0.2994], ["H", 0.7317, 0.4122, 0.2865], ["H", 0.561, 0.7503, 0.2006], ["H", 0.0242, 0.3726, 0.8856], ["H", 0.1394, 0.5943, 0.9069], ["H", 0.4829, 0.3002, 0.8834], ["H", 0.419, 0.0571, 0.9102]]}, "definitions": "The barrier for holes is the channel's valence edge less the insulator's, and that for electrons is the insulator's conduction edge less the channel's. By our own rule, the glass's valence edge passes over one filled level for every 20 anions, which in oxides usually puts it 0.2 to 0.7 eV under the highest, and with nitrogen can put it further. Its conduction edge passes over up to as many empty levels that are spread over fewer than ten atoms.", "run_times": ["r²SCAN and HSE06 on the channel in our DFT code, 2 runs (3 to 12 atoms): 8 to 30 s each on 16 vCPUs (AMD EPYC, Intel Xeon).", "melt, quench and vibrations of the glass with PET-MAD, 6 runs (95 atoms): 888 to 1,069 s each on 4 vCPUs (Intel Xeon).", "r²SCAN relaxation of the glass in our DFT code, 6 runs (95 atoms): 86 to 418 s each on 16 vCPUs (AMD EPYC).", "levels of the glass in our DFT code, once with HSE06 and twice with dielectric-dependent PBE0, 6 runs (95 atoms): 182 to 625 s each on 16 vCPUs (AMD EPYC, Intel Xeon).", "melt and quench of the film with PET-MAD, 16 runs (117 atoms): 702 to 1,841 s each on 4 vCPUs (AMD EPYC, Intel Xeon).", "relaxation of the sheet on the film with PET-MAD and D3, 16 runs (153 atoms): 161 to 527 s each on 4 vCPUs (AMD EPYC, Intel Xeon).", "r²SCAN+rVV10 relaxation of the stack in our DFT code, 16 runs (153 atoms): 70 to 202 s each on 16 vCPUs (AMD EPYC, Intel Xeon)."]}